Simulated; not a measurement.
{"material": "amorphous Mg₀.₆Y₀.₄O₁.₂ on 4H-SiC", "family": "amorphous insulators on GaN and silicon carbide", "design": {"channel": "4H-SiC", "host": "Mg", "guest": "Y", "share": 0.4, "nitrogen": 0}, "what": "one periodic stack of amorphous Mg₀.₆Y₀.₄O₁.₂ and 4H-SiC(0001), with two interfaces", "formula": "Mg30Y20C120H24O72Si120", "method": "Quenched from the melt with the learned potential PET-MAD, and partly relaxed in r²SCAN with the channel's inner planes held. The barriers use this stack's line-up, HSE06 edges for the channel, and dielectric-dependent PBE0 edges for the vibrating glass. The channel is two mirrored halves, whose backs are capped with hydrogen and face each other across a gap.", "check_against_measurements": {"summary": "Barriers for holes were compared with 18 photoemission values from three groups, mostly of simple oxides on GaN. A change of insulator within one group's values was 0.63 eV off, against 1.03 eV for predicting no change, but among the metal oxides alone it was hardly better than predicting no change. Barriers for electrons failed the same check (1.6 eV off, no better than no change), and oxynitrides, the interface's own dipole and the other properties are unchecked.", "properties": {"barrier for holes": {"bar": "missed, with an error in a change of 0.63 eV, where 0.5 was allowed and predicting no change gives 1.03", "least_change_taken_as_resolved": "0.65 eV"}}, "failed": {"barrier for electrons": "an error in a change of 1.63 eV, against a bar of 0.50 and 1.60 for predicting no change"}}, "known_limit": "Against 12 measured cases on GaN and SiC, ten of this method's conduction edges were within about 0.8 eV, as often high as low. MgO's was about 3 eV too low, and that of an oxide of Al and Ti 1.5 eV too high. So a change in the barrier for electrons between insulators was no better than predicting none.", "caveats": ["By our own rule, a cell is partly crystallised if its cations' strongest Bragg peak is over half a perfect crystal's. Glassy ones have 0.15 to 0.4 of it, and some lie between.", "The hybrid's gaps of these glasses can miss those of real films by about 2 eV either way. Silica's is 9.9 eV against a measured 8.9 (Afanas'ev and Stesmans, 2000), and MgO's barriers on GaN are 2.3 eV for holes and 0.1 for electrons, against a measured 1.2 and 2.8 (Supardan and colleagues, 2019)."], "why_null": "On GaN, this method put the conduction edge about 3 eV too low for MgO, and 1.5 eV too high for an oxide of Al and Ti, so it gives no barrier for electrons for insulators like those.", "quench_ps": 13.8, "partly_crystallised": false, "strongest_bragg_peak_of_the_cations": 0.336, "barriers_ev": {"electrons": null, "holes": 3.044}, "r2scan_gap_at_one_k_point_ev": 1.544, "largest_force_left_ev_angstrom": 0.082, "structure_from_learned_potential": {"lattice_angstrom": [[9.228, 5.328, 0.0], [-9.228, 5.328, 0.0], [0.0, 0.0, 46.776]], "sites_fractional": [["Si", 0.0005, 0.5012, 0.5861], ["Si", 0.1652, 0.8342, 0.5861], ["Si", 0.0001, 0.0011, 0.5865], ["Si", 0.1704, 0.3357, 0.5867], ["Si", 0.3333, 0.6698, 0.5863], ["Si", 0.3344, 0.1692, 0.5869], ["Si", 0.5007, 0.5069, 0.5861], ["Si", 0.668, 0.8386, 0.5862], ["Si", 0.4999, 0.0015, 0.5855], ["Si", 0.668, 0.3356, 0.5863], ["Si", 0.8315, 0.6678, 0.5868], ["Si", 0.8366, 0.1701, 0.5861], ["C", 0.1665, 0.6684, 0.5725], ["C", 0.3333, 0.0027, 0.573], ["C", 0.1683, 0.1681, 0.5731], ["C", 0.3334, 0.5023, 0.5726], ["C", 0.5009, 0.8359, 0.5724], ["C", 0.5004, 0.3369, 0.5735], ["C", 0.6672, 0.6707, 0.5728], ["C", 0.8346, 0.0031, 0.5726], ["C", 0.6684, 0.1689, 0.5729], ["C", 0.8333, 0.5018, 0.5728], ["C", 0.9984, 0.8339, 0.5728], ["C", 0.0028, 0.3352, 0.5729], ["Si", 0.1665, 0.6669, 0.5322], ["Si", 0.3331, 0.0006, 0.5323], ["Si", 0.167, 0.1668, 0.5324], ["Si", 0.3331, 0.5003, 0.5322], ["Si", 0.5001, 0.8336, 0.5321], ["Si", 0.4998, 0.3339, 0.5325], ["Si", 0.6669, 0.6673, 0.5322], ["Si", 0.8336, 0.0006, 0.5322], ["Si", 0.6672, 0.1671, 0.5322], ["Si", 0.8332, 0.5004, 0.5323], ["Si", 0.9995, 0.8332, 0.5324], ["Si", 0.0006, 0.3337, 0.5323], ["C", 0.1667, 0.5, 0.5187], ["C", 0.3333, 0.8333, 0.5187], ["C", 0.1667, 1.0, 0.5187], ["C", 0.3333, 0.3333, 0.5187], ["C", 0.5, 0.6667, 0.5187], ["C", 0.5, 0.1667, 0.5187], ["C", 0.6667, 0.5, 0.5187], ["C", 0.8333, 0.8333, 0.5187], ["C", 0.6667, 1.0, 0.5187], ["C", 0.8333, 0.3333, 0.5187], ["C", 0.0, 0.6667, 0.5187], ["C", 0.0, 0.1667, 0.5187], ["Si", 0.1667, 0.5, 0.4782], ["Si", 0.3333, 0.8333, 0.4782], ["Si", 0.1667, 1.0, 0.4782], ["Si", 0.3333, 0.3333, 0.4782], ["Si", 0.5, 0.6667, 0.4782], ["Si", 0.5, 0.1667, 0.4782], ["Si", 0.6667, 0.5, 0.4782], ["Si", 0.8333, 0.8333, 0.4782], ["Si", 0.6667, 1.0, 0.4782], ["Si", 0.8333, 0.3333, 0.4782], ["Si", 0.0, 0.6667, 0.4782], ["Si", 0.0, 0.1667, 0.4782], ["C", 0.1667, 0.6667, 0.4647], ["C", 0.3333, 0.0, 0.4647], ["C", 0.1667, 0.1667, 0.4647], ["C", 0.3333, 0.5, 0.4647], ["C", 0.5, 0.8333, 0.4647], ["C", 0.5, 0.3333, 0.4647], ["C", 0.6667, 0.6667, 0.4647], ["C", 0.8333, 0.0, 0.4647], ["C", 0.6667, 0.1667, 0.4647], ["C", 0.8333, 0.5, 0.4647], ["C", 0.0, 0.8333, 0.4647], ["C", 0.0, 0.3333, 0.4647], ["Si", 0.1667, 0.6667, 0.4244], ["Si", 0.3333, 0.0, 0.4244], ["Si", 0.1667, 0.1667, 0.4244], ["Si", 0.3333, 0.5, 0.4244], ["Si", 0.5, 0.8333, 0.4244], ["Si", 0.5, 0.3333, 0.4244], ["Si", 0.6667, 0.6667, 0.4244], ["Si", 0.8333, 0.0, 0.4244], ["Si", 0.6667, 0.1667, 0.4244], ["Si", 0.8333, 0.5, 0.4244], ["Si", 0.0, 0.8333, 0.4244], ["Si", 0.0, 0.3333, 0.4244], ["C", 1.0, 0.5, 0.411], ["C", 0.1667, 0.8333, 0.411], ["C", 0.0, 0.0, 0.411], ["C", 0.1667, 0.3333, 0.411], ["C", 0.3333, 0.6667, 0.411], ["C", 0.3333, 0.1667, 0.411], ["C", 0.5, 0.5, 0.411], ["C", 0.6667, 0.8333, 0.411], ["C", 0.5, 1.0, 0.411], ["C", 0.6667, 0.3333, 0.411], ["C", 0.8333, 0.6667, 0.411], ["C", 0.8333, 0.1667, 0.411], ["Si", 1.0, 0.5, 0.3706], ["Si", 0.1667, 0.8333, 0.3706], ["Si", 0.0, 0.0, 0.3706], ["Si", 0.1667, 0.3333, 0.3706], ["Si", 0.3333, 0.6667, 0.3706], ["Si", 0.3333, 0.1667, 0.3706], ["Si", 0.5, 0.5, 0.3706], ["Si", 0.6667, 0.8333, 0.3706], ["Si", 0.5, 1.0, 0.3706], ["Si", 0.6667, 0.3333, 0.3706], ["Si", 0.8333, 0.6667, 0.3706], ["Si", 0.8333, 0.1667, 0.3706], ["C", 0.1667, 0.6667, 0.3571], ["C", 0.3333, 0.0, 0.3571], ["C", 0.1667, 0.1667, 0.3571], ["C", 0.3333, 0.5, 0.3571], ["C", 0.5, 0.8333, 0.3571], ["C", 0.5, 0.3333, 0.3571], ["C", 0.6667, 0.6667, 0.3571], ["C", 0.8333, 0.0, 0.3571], ["C", 0.6667, 0.1667, 0.3571], ["C", 0.8333, 0.5, 0.3571], ["C", 0.0, 0.8333, 0.3571], ["C", 0.0, 0.3333, 0.3571], ["H", 0.1667, 0.6667, 0.3342], ["H", 0.3333, 0.0, 0.3342], ["H", 0.1667, 0.1667, 0.3342], ["H", 0.3333, 0.5, 0.3342], ["H", 0.5, 0.8333, 0.3342], ["H", 0.5, 0.3333, 0.3342], ["H", 0.6667, 0.6667, 0.3342], ["H", 0.8333, 0.0, 0.3342], ["H", 0.6667, 0.1667, 0.3342], ["H", 0.8333, 0.5, 0.3342], ["H", 0.0, 0.8333, 0.3342], ["H", 0.0, 0.3333, 0.3342], ["Si", 0.9984, 0.5012, 0.0007], ["Si", 0.1681, 0.8364, 0.0005], ["Si", 0.9995, 0.0031, 0.0001], ["Si", 0.1672, 0.336, 0.9998], ["Si", 0.33, 0.6713, 0.0006], ["Si", 0.3359, 0.1685, 0.9979], ["Si", 0.5041, 0.5025, 0.9991], ["Si", 0.6652, 0.8299, 0.9997], ["Si", 0.5062, 0.999, 0.9985], ["Si", 0.665, 0.3333, 0.9985], ["Si", 0.8352, 0.6672, 0.0003], ["Si", 0.8346, 0.1702, 0.0006], ["C", 0.1644, 0.6685, 0.0145], ["C", 0.338, 0.0031, 0.0122], ["C", 0.1686, 0.1688, 0.0124], ["C", 0.3353, 0.5029, 0.0122], ["C", 0.501, 0.8328, 0.0134], ["C", 0.4991, 0.3346, 0.0127], ["C", 0.6677, 0.6664, 0.0135], ["C", 0.8316, 0.0002, 0.013], ["C", 0.6678, 0.1688, 0.0132], ["C", 0.831, 0.4991, 0.0134], ["C", 0.0006, 0.8369, 0.0136], ["C", 0.002, 0.3352, 0.0139], ["Si", 0.1662, 0.6671, 0.0542], ["Si", 0.3347, 0.0012, 0.0531], ["Si", 0.1674, 0.167, 0.0534], ["Si", 0.3339, 0.5004, 0.0534], ["Si", 0.5003, 0.8334, 0.0537], ["Si", 0.4998, 0.3334, 0.0533], ["Si", 0.6666, 0.6663, 0.0538], ["Si", 0.8327, 0.9998, 0.0537], ["Si", 0.6667, 0.1672, 0.0535], ["Si", 0.8325, 0.4994, 0.0537], ["Si", 0.0001, 0.834, 0.0538], ["Si", 0.0005, 0.3337, 0.054], ["C", 0.1667, 0.5, 0.0672], ["C", 0.3333, 0.8333, 0.0672], ["C", 0.1667, 1.0, 0.0672], ["C", 0.3333, 0.3333, 0.0672], ["C", 0.5, 0.6667, 0.0672], ["C", 0.5, 0.1667, 0.0672], ["C", 0.6667, 0.5, 0.0672], ["C", 0.8333, 0.8333, 0.0672], ["C", 0.6667, 1.0, 0.0672], ["C", 0.8333, 0.3333, 0.0672], ["C", 0.0, 0.6667, 0.0672], ["C", 0.0, 0.1667, 0.0672], ["Si", 0.1667, 0.5, 0.1077], ["Si", 0.3333, 0.8333, 0.1077], ["Si", 0.1667, 1.0, 0.1077], ["Si", 0.3333, 0.3333, 0.1077], ["Si", 0.5, 0.6667, 0.1077], ["Si", 0.5, 0.1667, 0.1077], ["Si", 0.6667, 0.5, 0.1077], ["Si", 0.8333, 0.8333, 0.1077], ["Si", 0.6667, 1.0, 0.1077], ["Si", 0.8333, 0.3333, 0.1077], ["Si", 0.0, 0.6667, 0.1077], ["Si", 0.0, 0.1667, 0.1077], ["C", 0.1667, 0.6667, 0.1211], ["C", 0.3333, 0.0, 0.1211], ["C", 0.1667, 0.1667, 0.1211], ["C", 0.3333, 0.5, 0.1211], ["C", 0.5, 0.8333, 0.1211], ["C", 0.5, 0.3333, 0.1211], ["C", 0.6667, 0.6667, 0.1211], ["C", 0.8333, 0.0, 0.1211], ["C", 0.6667, 0.1667, 0.1211], ["C", 0.8333, 0.5, 0.1211], ["C", 0.0, 0.8333, 0.1211], ["C", 0.0, 0.3333, 0.1211], ["Si", 0.1667, 0.6667, 0.1615], ["Si", 0.3333, 0.0, 0.1615], ["Si", 0.1667, 0.1667, 0.1615], ["Si", 0.3333, 0.5, 0.1615], ["Si", 0.5, 0.8333, 0.1615], ["Si", 0.5, 0.3333, 0.1615], ["Si", 0.6667, 0.6667, 0.1615], ["Si", 0.8333, 0.0, 0.1615], ["Si", 0.6667, 0.1667, 0.1615], ["Si", 0.8333, 0.5, 0.1615], ["Si", 0.0, 0.8333, 0.1615], ["Si", 0.0, 0.3333, 0.1615], ["C", 1.0, 0.5, 0.1748], ["C", 0.1667, 0.8333, 0.1748], ["C", 0.0, 0.0, 0.1748], ["C", 0.1667, 0.3333, 0.1748], ["C", 0.3333, 0.6667, 0.1748], ["C", 0.3333, 0.1667, 0.1748], ["C", 0.5, 0.5, 0.1748], ["C", 0.6667, 0.8333, 0.1748], ["C", 0.5, 1.0, 0.1748], ["C", 0.6667, 0.3333, 0.1748], ["C", 0.8333, 0.6667, 0.1748], ["C", 0.8333, 0.1667, 0.1748], ["Si", 1.0, 0.5, 0.2153], ["Si", 0.1667, 0.8333, 0.2153], ["Si", 0.0, 0.0, 0.2153], ["Si", 0.1667, 0.3333, 0.2153], ["Si", 0.3333, 0.6667, 0.2153], ["Si", 0.3333, 0.1667, 0.2153], ["Si", 0.5, 0.5, 0.2153], ["Si", 0.6667, 0.8333, 0.2153], ["Si", 0.5, 1.0, 0.2153], ["Si", 0.6667, 0.3333, 0.2153], ["Si", 0.8333, 0.6667, 0.2153], ["Si", 0.8333, 0.1667, 0.2153], ["C", 0.1667, 0.6667, 0.2288], ["C", 0.3333, 0.0, 0.2288], ["C", 0.1667, 0.1667, 0.2288], ["C", 0.3333, 0.5, 0.2288], ["C", 0.5, 0.8333, 0.2288], ["C", 0.5, 0.3333, 0.2288], ["C", 0.6667, 0.6667, 0.2288], ["C", 0.8333, 0.0, 0.2288], ["C", 0.6667, 0.1667, 0.2288], ["C", 0.8333, 0.5, 0.2288], ["C", 0.0, 0.8333, 0.2288], ["C", 0.0, 0.3333, 0.2288], ["H", 0.1667, 0.6667, 0.2517], ["H", 0.3333, 0.0, 0.2517], ["H", 0.1667, 0.1667, 0.2517], ["H", 0.3333, 0.5, 0.2517], ["H", 0.5, 0.8333, 0.2517], ["H", 0.5, 0.3333, 0.2517], ["H", 0.6667, 0.6667, 0.2517], ["H", 0.8333, 0.0, 0.2517], ["H", 0.6667, 0.1667, 0.2517], ["H", 0.8333, 0.5, 0.2517], ["H", 0.0, 0.8333, 0.2517], ["H", 0.0, 0.3333, 0.2517], ["O", 0.007, 0.6932, 0.7931], ["O", 0.999, 0.0075, 0.9643], ["O", 0.5265, 0.2102, 0.6785], ["O", 0.1982, 0.0217, 0.6767], ["Y", 0.4928, 0.0824, 0.7662], ["O", 0.433, 0.6832, 0.9011], ["Y", 0.9967, 0.9793, 0.7008], ["Mg", 0.5062, 0.5547, 0.6996], ["O", 0.3069, 0.9831, 0.7374], ["O", 0.5277, 0.8921, 0.7735], ["O", 0.6518, 0.2841, 0.7955], ["O", 0.8434, 0.1749, 0.6218], ["O", 0.6927, 0.8324, 0.8167], ["O", 0.9839, 0.3564, 0.7876], ["Mg", 0.8437, 0.0073, 0.6442], ["O", 0.3501, 0.181, 0.8479], ["Mg", 0.1585, 0.154, 0.6443], ["Y", 0.2129, 0.82, 0.7003], ["O", 0.177, 0.3359, 0.6223], ["O", 0.5124, 0.6804, 0.6689], ["O", 0.3474, 0.3578, 0.9078], ["O", 0.2725, 0.6273, 0.7882], ["O", 0.2036, 0.6546, 0.7294], ["Mg", 0.3685, 0.1879, 0.8879], ["Y", 0.3438, 0.5376, 0.9379], ["O", 0.5453, 0.7049, 0.73], ["O", 0.689, 0.611, 0.7778], ["Mg", 0.7168, 0.473, 0.8764], ["Mg", 0.6525, 0.8414, 0.6967], ["Y", 0.1072, 0.9114, 0.7688], ["O", 0.9035, 0.1833, 0.8389], ["O", 0.1566, 0.4702, 0.6725], ["O", 0.0199, 0.336, 0.7261], ["Mg", 0.3149, 0.9843, 0.6439], ["O", 0.8475, 0.497, 0.7324], ["O", 0.6465, 0.3242, 0.9639], ["Mg", 0.6942, 0.3567, 0.7041], ["O", 0.1787, 0.0367, 0.901], ["O", 0.3409, 0.6733, 0.6207], ["Mg", 0.161, 0.3264, 0.6974], ["Y", 0.3577, 0.1796, 0.7098], ["O", 0.8464, 0.1777, 0.9656], ["O", 0.9996, 0.8166, 0.7291], ["O", 0.3833, 0.8912, 0.6714], ["O", 0.1596, 0.8323, 0.9659], ["O", 0.5976, 0.4867, 0.8431], ["Y", 0.52, 0.3674, 0.65], ["Mg", 0.9969, 0.6625, 0.6394], ["O", 0.2569, 0.8094, 0.8424], ["O", 0.6592, 0.5112, 0.6865], ["O", 0.6667, 0.8202, 0.9644], ["O", 0.7041, 0.0076, 0.6733], ["Y", 0.0347, 0.5443, 0.7599], ["O", 0.0981, 0.738, 0.9086], ["Mg", 0.0034, 0.8358, 0.9467], ["Y", 0.1793, 0.4349, 0.8163], ["Y", 0.4766, 0.5374, 0.8762], ["Y", 0.2261, 0.6615, 0.8827], ["O", 0.9482, 0.9856, 0.7821], ["O", 0.0101, 0.1597, 0.6726], ["Y", 0.041, 0.2054, 0.7606], ["Mg", 0.9828, 0.2949, 0.8751], ["O", 0.6606, 0.3276, 0.6214], ["O", 0.552, 0.2779, 0.7388], ["O", 0.3532, 0.3627, 0.683], ["Mg", 0.1398, 0.6649, 0.9446], ["Y", 0.6604, 0.1584, 0.6514], ["Y", 0.441, 0.784, 0.8171], ["O", 0.3336, 0.1688, 0.6231], ["O", 0.5479, 0.2433, 0.9074], ["O", 0.0097, 0.6542, 0.6803], ["O", 0.1661, 0.3396, 0.964], ["O", 0.8402, 0.673, 0.9655], ["O", 0.5039, 0.5201, 0.6215], ["O", 0.1402, 0.5008, 0.917], ["O", 0.5158, 0.5134, 0.963], ["O", 0.0098, 0.9111, 0.8385], ["Mg", 0.8551, 0.1639, 0.7006], ["O", 0.5239, 0.9974, 0.9641], ["Mg", 0.2306, 0.9842, 0.8337], ["Y", 0.7123, 0.8346, 0.7644], ["O", 0.0644, 0.4838, 0.8528], ["Mg", 0.7042, 0.685, 0.9403], ["Mg", 0.054, 0.6503, 0.8318], ["O", 0.8304, 0.3153, 0.6815], ["Mg", 0.0159, 0.4841, 0.6965], ["O", 0.4946, 0.9986, 0.6206], ["Mg", 0.8542, 0.6571, 0.7018], ["Mg", 0.3252, 0.5263, 0.6475], ["Mg", 0.8187, 0.271, 0.8129], ["Mg", 0.5041, 0.1382, 0.9442], ["O", 0.1598, 0.8325, 0.6209], ["O", 0.8639, 0.8546, 0.9181], ["O", 0.9631, 0.1939, 0.9118], ["Mg", 0.6951, 0.4439, 0.7619], ["O", 0.9991, 0.0082, 0.6213], ["O", 0.825, 0.0059, 0.729], ["Y", 0.1627, 0.171, 0.9323], ["O", 0.1617, 0.1684, 0.7286], ["Y", 0.7859, 0.6793, 0.8194], ["Y", 0.9954, 0.8348, 0.884], ["Y", 0.79, 0.0031, 0.9361], ["Mg", 0.4858, 0.8268, 0.6457], ["Mg", 0.9009, 0.0069, 0.824], ["O", 0.889, 0.6221, 0.8562], ["O", 0.243, 0.3009, 0.794], ["Mg", 0.9961, 0.3465, 0.9432], ["O", 0.3144, 0.6764, 0.966], ["O", 0.6525, 0.5553, 0.9065], ["Mg", 0.6856, 0.6966, 0.6455], ["O", 0.826, 0.6635, 0.622], ["O", 0.3657, 0.5911, 0.843], ["O", 0.8127, 0.8119, 0.6788], ["O", 0.3406, 0.173, 0.9621], ["O", 0.6735, 0.8477, 0.6216], ["Mg", 0.0135, 0.3483, 0.6433], ["Y", 0.4395, 0.3003, 0.8117], ["Mg", 0.3816, 0.7096, 0.7501], ["O", 0.9975, 0.4988, 0.9662], ["O", 0.3204, 0.0513, 0.7951], ["O", 0.9969, 0.4975, 0.6208], ["Mg", 0.5562, 0.3925, 0.9345]]}, "structure_after_r2scan": {"lattice_angstrom": [[9.228, 5.328, 0.0], [-9.228, 5.328, 0.0], [0.0, 0.0, 46.776]], "sites_fractional": [["Si", 0.9991, 0.4978, 0.586], ["Si", 0.1632, 0.8299, 0.5862], ["Si", 0.9985, 0.9971, 0.5863], ["Si", 0.1685, 0.3319, 0.5864], ["Si", 0.3316, 0.6654, 0.5862], ["Si", 0.3321, 0.1645, 0.5867], ["Si", 0.4991, 0.5025, 0.5859], ["Si", 0.6661, 0.8344, 0.5858], ["Si", 0.4973, 0.9966, 0.5855], ["Si", 0.6667, 0.3319, 0.5862], ["Si", 0.83, 0.6641, 0.5865], ["Si", 0.8352, 0.1662, 0.5858], ["C", 0.1654, 0.6651, 0.5725], ["C", 0.3316, 0.9988, 0.573], ["C", 0.1667, 0.1648, 0.5731], ["C", 0.3321, 0.4987, 0.5726], ["C", 0.4991, 0.8321, 0.5724], ["C", 0.499, 0.333, 0.5736], ["C", 0.6658, 0.6672, 0.5727], ["C", 0.8332, 0.9995, 0.5725], ["C", 0.6665, 0.1649, 0.5731], ["C", 0.8321, 0.4985, 0.5728], ["C", 0.9974, 0.8308, 0.5728], ["C", 0.0014, 0.3321, 0.5729], ["Si", 0.1663, 0.6663, 0.5323], ["Si", 0.3327, 0.9997, 0.5323], ["Si", 0.1668, 0.1663, 0.5324], ["Si", 0.3329, 0.4996, 0.5322], ["Si", 0.4998, 0.833, 0.5321], ["Si", 0.4996, 0.3332, 0.5325], ["Si", 0.6666, 0.6669, 0.5322], ["Si", 0.8332, 0.9998, 0.5322], ["Si", 0.6668, 0.1663, 0.5323], ["Si", 0.8331, 0.4999, 0.5323], ["Si", 0.9993, 0.8326, 0.5324], ["Si", 0.0005, 0.3331, 0.5323], ["C", 0.1667, 0.5, 0.5187], ["C", 0.3333, 0.8333, 0.5187], ["C", 0.1667, 1.0, 0.5187], ["C", 0.3333, 0.3333, 0.5187], ["C", 0.5, 0.6667, 0.5187], ["C", 0.5, 0.1667, 0.5187], ["C", 0.6667, 0.5, 0.5187], ["C", 0.8333, 0.8333, 0.5187], ["C", 0.6667, 1.0, 0.5187], ["C", 0.8333, 0.3333, 0.5187], ["C", 0.0, 0.6667, 0.5187], ["C", 0.0, 0.1667, 0.5187], ["Si", 0.1667, 0.5, 0.4782], ["Si", 0.3333, 0.8333, 0.4782], ["Si", 0.1667, 1.0, 0.4782], ["Si", 0.3333, 0.3333, 0.4782], ["Si", 0.5, 0.6667, 0.4782], ["Si", 0.5, 0.1667, 0.4782], ["Si", 0.6667, 0.5, 0.4782], ["Si", 0.8333, 0.8333, 0.4782], ["Si", 0.6667, 1.0, 0.4782], ["Si", 0.8333, 0.3333, 0.4782], ["Si", 0.0, 0.6667, 0.4782], ["Si", 0.0, 0.1667, 0.4782], ["C", 0.1667, 0.6667, 0.4647], ["C", 0.3333, 0.0, 0.4647], ["C", 0.1667, 0.1667, 0.4647], ["C", 0.3333, 0.5, 0.4647], ["C", 0.5, 0.8333, 0.4647], ["C", 0.5, 0.3333, 0.4647], ["C", 0.6667, 0.6667, 0.4647], ["C", 0.8333, 0.0, 0.4647], ["C", 0.6667, 0.1667, 0.4647], ["C", 0.8333, 0.5, 0.4647], ["C", 0.0, 0.8333, 0.4647], ["C", 0.0, 0.3333, 0.4647], ["Si", 0.1667, 0.6667, 0.4244], ["Si", 0.3333, 0.0, 0.4244], ["Si", 0.1667, 0.1667, 0.4244], ["Si", 0.3333, 0.5, 0.4244], ["Si", 0.5, 0.8333, 0.4244], ["Si", 0.5, 0.3333, 0.4244], ["Si", 0.6667, 0.6667, 0.4244], ["Si", 0.8333, 0.0, 0.4244], ["Si", 0.6667, 0.1667, 0.4244], ["Si", 0.8333, 0.5, 0.4244], ["Si", 0.0, 0.8333, 0.4244], ["Si", 0.0, 0.3333, 0.4244], ["C", 1.0, 0.5, 0.411], ["C", 0.1667, 0.8333, 0.411], ["C", 0.0, 0.0, 0.411], ["C", 0.1667, 0.3333, 0.411], ["C", 0.3333, 0.6667, 0.411], ["C", 0.3333, 0.1667, 0.411], ["C", 0.5, 0.5, 0.411], ["C", 0.6667, 0.8333, 0.411], ["C", 0.5, 1.0, 0.411], ["C", 0.6667, 0.3333, 0.411], ["C", 0.8333, 0.6667, 0.411], ["C", 0.8333, 0.1667, 0.411], ["Si", 1.0, 0.5, 0.3706], ["Si", 0.1667, 0.8333, 0.3706], ["Si", 0.0, 0.0, 0.3706], ["Si", 0.1667, 0.3333, 0.3706], ["Si", 0.3333, 0.6667, 0.3706], ["Si", 0.3333, 0.1667, 0.3706], ["Si", 0.5, 0.5, 0.3706], ["Si", 0.6667, 0.8333, 0.3706], ["Si", 0.5, 1.0, 0.3706], ["Si", 0.6667, 0.3333, 0.3706], ["Si", 0.8333, 0.6667, 0.3706], ["Si", 0.8333, 0.1667, 0.3706], ["C", 0.1667, 0.6667, 0.3571], ["C", 0.3333, 0.0, 0.3571], ["C", 0.1667, 0.1667, 0.3571], ["C", 0.3333, 0.5, 0.3571], ["C", 0.5, 0.8333, 0.3571], ["C", 0.5, 0.3333, 0.3571], ["C", 0.6667, 0.6667, 0.3571], ["C", 0.8333, 0.0, 0.3571], ["C", 0.6667, 0.1667, 0.3571], ["C", 0.8333, 0.5, 0.3571], ["C", 0.0, 0.8333, 0.3571], ["C", 0.0, 0.3333, 0.3571], ["H", 0.1667, 0.6667, 0.3342], ["H", 0.3333, 0.0, 0.3342], ["H", 0.1667, 0.1667, 0.3342], ["H", 0.3333, 0.5, 0.3342], ["H", 0.5, 0.8333, 0.3342], ["H", 0.5, 0.3333, 0.3342], ["H", 0.6667, 0.6667, 0.3342], ["H", 0.8333, 0.0, 0.3342], ["H", 0.6667, 0.1667, 0.3342], ["H", 0.8333, 0.5, 0.3342], ["H", 0.0, 0.8333, 0.3342], ["H", 0.0, 0.3333, 0.3342], ["Si", 0.9978, 0.5001, 0.0004], ["Si", 0.1677, 0.8352, 0.9999], ["Si", 0.9984, 0.0023, 0.0004], ["Si", 0.167, 0.3349, 0.0], ["Si", 0.3297, 0.6708, 0.0007], ["Si", 0.3362, 0.1678, 0.9978], ["Si", 0.5041, 0.5015, 0.9996], ["Si", 0.664, 0.8274, 0.0001], ["Si", 0.5059, 0.9975, 0.9984], ["Si", 0.665, 0.3328, 0.9985], ["Si", 0.8363, 0.6667, 0.0002], ["Si", 0.8337, 0.1692, 0.0005], ["C", 0.164, 0.6678, 0.0142], ["C", 0.3375, 0.0018, 0.0117], ["C", 0.1685, 0.1677, 0.0122], ["C", 0.3352, 0.5025, 0.0122], ["C", 0.5005, 0.8316, 0.0135], ["C", 0.4991, 0.3335, 0.0127], ["C", 0.6685, 0.6653, 0.0136], ["C", 0.8306, 0.9991, 0.013], ["C", 0.6672, 0.1679, 0.013], ["C", 0.8311, 0.4984, 0.0132], ["C", 0.0012, 0.8366, 0.0134], ["C", 0.0014, 0.3343, 0.0137], ["Si", 0.166, 0.6669, 0.054], ["Si", 0.3345, 0.0007, 0.053], ["Si", 0.1674, 0.1667, 0.0534], ["Si", 0.3338, 0.5004, 0.0534], ["Si", 0.5001, 0.8333, 0.0537], ["Si", 0.4997, 0.3331, 0.0533], ["Si", 0.6668, 0.6661, 0.0538], ["Si", 0.8324, 0.9995, 0.0537], ["Si", 0.6666, 0.1671, 0.0534], ["Si", 0.8324, 0.4992, 0.0536], ["Si", 0.0001, 0.8338, 0.0537], ["Si", 0.0002, 0.3335, 0.0539], ["C", 0.1667, 0.5, 0.0672], ["C", 0.3333, 0.8333, 0.0672], ["C", 0.1667, 1.0, 0.0672], ["C", 0.3333, 0.3333, 0.0672], ["C", 0.5, 0.6667, 0.0672], ["C", 0.5, 0.1667, 0.0672], ["C", 0.6667, 0.5, 0.0672], ["C", 0.8333, 0.8333, 0.0672], ["C", 0.6667, 1.0, 0.0672], ["C", 0.8333, 0.3333, 0.0672], ["C", 0.0, 0.6667, 0.0672], ["C", 0.0, 0.1667, 0.0672], ["Si", 0.1667, 0.5, 0.1077], ["Si", 0.3333, 0.8333, 0.1077], ["Si", 0.1667, 1.0, 0.1077], ["Si", 0.3333, 0.3333, 0.1077], ["Si", 0.5, 0.6667, 0.1077], ["Si", 0.5, 0.1667, 0.1077], ["Si", 0.6667, 0.5, 0.1077], ["Si", 0.8333, 0.8333, 0.1077], ["Si", 0.6667, 1.0, 0.1077], ["Si", 0.8333, 0.3333, 0.1077], ["Si", 0.0, 0.6667, 0.1077], ["Si", 0.0, 0.1667, 0.1077], ["C", 0.1667, 0.6667, 0.1211], ["C", 0.3333, 0.0, 0.1211], ["C", 0.1667, 0.1667, 0.1211], ["C", 0.3333, 0.5, 0.1211], ["C", 0.5, 0.8333, 0.1211], ["C", 0.5, 0.3333, 0.1211], ["C", 0.6667, 0.6667, 0.1211], ["C", 0.8333, 0.0, 0.1211], ["C", 0.6667, 0.1667, 0.1211], ["C", 0.8333, 0.5, 0.1211], ["C", 0.0, 0.8333, 0.1211], ["C", 0.0, 0.3333, 0.1211], ["Si", 0.1667, 0.6667, 0.1615], ["Si", 0.3333, 0.0, 0.1615], ["Si", 0.1667, 0.1667, 0.1615], ["Si", 0.3333, 0.5, 0.1615], ["Si", 0.5, 0.8333, 0.1615], ["Si", 0.5, 0.3333, 0.1615], ["Si", 0.6667, 0.6667, 0.1615], ["Si", 0.8333, 0.0, 0.1615], ["Si", 0.6667, 0.1667, 0.1615], ["Si", 0.8333, 0.5, 0.1615], ["Si", 0.0, 0.8333, 0.1615], ["Si", 0.0, 0.3333, 0.1615], ["C", 1.0, 0.5, 0.1748], ["C", 0.1667, 0.8333, 0.1748], ["C", 0.0, 0.0, 0.1748], ["C", 0.1667, 0.3333, 0.1748], ["C", 0.3333, 0.6667, 0.1748], ["C", 0.3333, 0.1667, 0.1748], ["C", 0.5, 0.5, 0.1748], ["C", 0.6667, 0.8333, 0.1748], ["C", 0.5, 1.0, 0.1748], ["C", 0.6667, 0.3333, 0.1748], ["C", 0.8333, 0.6667, 0.1748], ["C", 0.8333, 0.1667, 0.1748], ["Si", 1.0, 0.5, 0.2153], ["Si", 0.1667, 0.8333, 0.2153], ["Si", 0.0, 0.0, 0.2153], ["Si", 0.1667, 0.3333, 0.2153], ["Si", 0.3333, 0.6667, 0.2153], ["Si", 0.3333, 0.1667, 0.2153], ["Si", 0.5, 0.5, 0.2153], ["Si", 0.6667, 0.8333, 0.2153], ["Si", 0.5, 1.0, 0.2153], ["Si", 0.6667, 0.3333, 0.2153], ["Si", 0.8333, 0.6667, 0.2153], ["Si", 0.8333, 0.1667, 0.2153], ["C", 0.1667, 0.6667, 0.2288], ["C", 0.3333, 0.0, 0.2288], ["C", 0.1667, 0.1667, 0.2288], ["C", 0.3333, 0.5, 0.2288], ["C", 0.5, 0.8333, 0.2288], ["C", 0.5, 0.3333, 0.2288], ["C", 0.6667, 0.6667, 0.2288], ["C", 0.8333, 0.0, 0.2288], ["C", 0.6667, 0.1667, 0.2288], ["C", 0.8333, 0.5, 0.2288], ["C", 0.0, 0.8333, 0.2288], ["C", 0.0, 0.3333, 0.2288], ["H", 0.1667, 0.6667, 0.2517], ["H", 0.3333, 0.0, 0.2517], ["H", 0.1667, 0.1667, 0.2517], ["H", 0.3333, 0.5, 0.2517], ["H", 0.5, 0.8333, 0.2517], ["H", 0.5, 0.3333, 0.2517], ["H", 0.6667, 0.6667, 0.2517], ["H", 0.8333, 0.0, 0.2517], ["H", 0.6667, 0.1667, 0.2517], ["H", 0.8333, 0.5, 0.2517], ["H", 0.0, 0.8333, 0.2517], ["H", 0.0, 0.3333, 0.2517], ["O", 0.9869, 0.6436, 0.7935], ["O", 0.9941, 0.0073, 0.9644], ["O", 0.5172, 0.1926, 0.6771], ["O", 0.1913, 0.0023, 0.6771], ["Y", 0.4779, 0.0488, 0.7657], ["O", 0.4284, 0.6685, 0.9002], ["Y", 0.9908, 0.9602, 0.7003], ["Mg", 0.4976, 0.536, 0.6988], ["O", 0.2908, 0.9596, 0.7374], ["O", 0.5146, 0.8602, 0.7735], ["O", 0.6376, 0.2472, 0.7957], ["O", 0.8425, 0.1687, 0.6217], ["O", 0.6766, 0.7889, 0.8165], ["O", 0.9711, 0.3137, 0.7881], ["Mg", 0.8406, 0.9992, 0.6437], ["O", 0.3356, 0.1288, 0.85], ["Mg", 0.1552, 0.1477, 0.644], ["Y", 0.204, 0.7995, 0.7002], ["O", 0.1735, 0.33, 0.6222], ["O", 0.5059, 0.6657, 0.6687], ["O", 0.3442, 0.3422, 0.9078], ["O", 0.2668, 0.5864, 0.7868], ["O", 0.1915, 0.6352, 0.7303], ["Mg", 0.3529, 0.1562, 0.8898], ["Y", 0.3455, 0.5373, 0.9391], ["O", 0.5377, 0.6822, 0.7296], ["O", 0.6794, 0.5792, 0.7773], ["Mg", 0.6917, 0.4281, 0.8799], ["Mg", 0.6454, 0.8248, 0.6964], ["Y", 0.0891, 0.8663, 0.7699], ["O", 0.8689, 0.1304, 0.8389], ["O", 0.1499, 0.4561, 0.6731], ["O", 0.0107, 0.3166, 0.727], ["Mg", 0.3123, 0.9738, 0.6443], ["O", 0.8402, 0.4699, 0.7324], ["O", 0.646, 0.3229, 0.9637], ["Mg", 0.6847, 0.3343, 0.7039], ["O", 0.161, 0.011, 0.9052], ["O", 0.3379, 0.6655, 0.6206], ["Mg", 0.153, 0.3093, 0.6976], ["Y", 0.3502, 0.1594, 0.7094], ["O", 0.8443, 0.1741, 0.9654], ["O", 0.9797, 0.7943, 0.7299], ["O", 0.3745, 0.8726, 0.6718], ["O", 0.159, 0.8307, 0.9651], ["O", 0.5758, 0.4435, 0.844], ["Y", 0.5137, 0.355, 0.6494], ["Mg", 0.9919, 0.6558, 0.6393], ["O", 0.2386, 0.7651, 0.8409], ["O", 0.649, 0.4896, 0.6881], ["O", 0.663, 0.8125, 0.9648], ["O", 0.6963, 0.9934, 0.6731], ["Y", 0.0225, 0.5004, 0.7595], ["O", 0.1017, 0.7191, 0.9056], ["Mg", 0.0053, 0.8435, 0.9468], ["Y", 0.1722, 0.4002, 0.8159], ["Y", 0.4735, 0.5202, 0.877], ["Y", 0.2167, 0.6276, 0.8816], ["O", 0.9358, 0.9483, 0.7823], ["O", 0.0029, 0.1432, 0.6727], ["Y", 0.0215, 0.1658, 0.7598], ["Mg", 0.9582, 0.2502, 0.8729], ["O", 0.6592, 0.3218, 0.6214], ["O", 0.5448, 0.2461, 0.7384], ["O", 0.3437, 0.3438, 0.6822], ["Mg", 0.1402, 0.6624, 0.9441], ["Y", 0.6596, 0.1501, 0.6503], ["Y", 0.4243, 0.7481, 0.8165], ["O", 0.3298, 0.1612, 0.6231], ["O", 0.5484, 0.2389, 0.9062], ["O", 0.9996, 0.6387, 0.6804], ["O", 0.1666, 0.3373, 0.9642], ["O", 0.8453, 0.6748, 0.9654], ["O", 0.5014, 0.5123, 0.6214], ["O", 0.1426, 0.49, 0.9183], ["O", 0.5147, 0.51, 0.9634], ["O", 0.9941, 0.8693, 0.839], ["Mg", 0.849, 0.1469, 0.7003], ["O", 0.5247, 0.9936, 0.9639], ["Mg", 0.2139, 0.9382, 0.8341], ["Y", 0.7022, 0.7985, 0.7648], ["O", 0.0466, 0.4384, 0.8519], ["Mg", 0.702, 0.6741, 0.9411], ["Mg", 0.0299, 0.6047, 0.8331], ["O", 0.8254, 0.2997, 0.6813], ["Mg", 0.006, 0.4682, 0.6968], ["O", 0.4901, 0.9898, 0.6208], ["Mg", 0.8429, 0.6367, 0.7025], ["Mg", 0.3181, 0.5163, 0.6472], ["Mg", 0.8031, 0.2311, 0.8128], ["Mg", 0.51, 0.1376, 0.9446], ["O", 0.1565, 0.8258, 0.6211], ["O", 0.8548, 0.8421, 0.9178], ["O", 0.9579, 0.1829, 0.9117], ["Mg", 0.6852, 0.4115, 0.7618], ["O", 0.9969, 0.0025, 0.6211], ["O", 0.8215, 0.9907, 0.7299], ["Y", 0.156, 0.1684, 0.9327], ["O", 0.1564, 0.1572, 0.7271], ["Y", 0.7636, 0.633, 0.8202], ["Y", 0.9792, 0.802, 0.8852], ["Y", 0.787, 0.9943, 0.9373], ["Mg", 0.4829, 0.8173, 0.6455], ["Mg", 0.8835, 0.9635, 0.8239], ["O", 0.8661, 0.578, 0.8579], ["O", 0.2306, 0.2572, 0.7965], ["Mg", 0.9937, 0.3422, 0.9435], ["O", 0.3149, 0.6764, 0.9659], ["O", 0.647, 0.5429, 0.9071], ["Mg", 0.6792, 0.6876, 0.6442], ["O", 0.8229, 0.6582, 0.6217], ["O", 0.3509, 0.5585, 0.8434], ["O", 0.8037, 0.7941, 0.679], ["O", 0.3433, 0.1748, 0.9616], ["O", 0.6699, 0.8415, 0.6214], ["Mg", 0.0102, 0.3428, 0.6428], ["Y", 0.4235, 0.2529, 0.814], ["Mg", 0.3712, 0.6806, 0.7497], ["O", 0.9968, 0.4969, 0.9658], ["O", 0.3065, 0.0069, 0.7958], ["O", 0.995, 0.4925, 0.6208], ["Mg", 0.5381, 0.3796, 0.9355]]}, "definitions": "The barrier for holes is the channel's valence edge less the insulator's, and that for electrons is the insulator's conduction edge less the channel's. By our own rule, the glass's valence edge passes over one filled level for every 20 anions, which in oxides usually puts it 0.2 to 0.7 eV under the highest, and with nitrogen can put it further. Its conduction edge passes over up to as many empty levels that are spread over fewer than ten atoms.", "run_times": ["r²SCAN and HSE06 on the channel's crystal (8 atoms): 8 s on 16 vCPUs (Intel Xeon).", "melt, quench and vibrations of the glass with PET-MAD, 6 runs (110 atoms): 3,032 to 3,095 s each on 4 vCPUs (AMD EPYC).", "r²SCAN relaxation of the glass in the DFT code, 6 runs (110 atoms): 83 to 278 s each on 16 vCPUs (AMD EPYC, Intel Xeon).", "levels of the glass in the DFT code, once with HSE06 and twice with dielectric-dependent PBE0, 6 runs (110 atoms): 227 to 669 s each on 16 vCPUs (AMD EPYC, Intel Xeon).", "melt and quench of the insulator on the channel with PET-MAD, 10 runs (290 atoms): 727 to 2,215 s each on 16 vCPUs (AMD EPYC, Intel Xeon).", "r²SCAN relaxation of the stack in the DFT code, 10 runs (386 atoms): 258 to 1,148 s each on 16 vCPUs (AMD EPYC, Intel Xeon)."]}